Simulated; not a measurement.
{"material": "amorphous SiO₂/largely crystalline HfO₂ with an oxide layer of Ta, at 10.9×10¹⁴ cations/cm²", "family": "thinner and thicker dipole layers between amorphous silica and largely crystalline hafnia", "design": {"dopant": "Ta", "codopant": null, "share": 50, "cations": 12}, "added_cations_1e14_per_cm2": {"Ta": 10.88}, "method": "Learned potentials made this structure. NEP89 quenched the two films, and PET-MAD relaxed them, and then, with every mass set to 25 u, melted the middle of the stack at 5000 K, held it at 3200 K for 4.5 ps, cooled it to 1400 K in 9 ps and then to 100 K, and relaxed it. r²SCAN at 500 eV (PAW, Γ point, dipole correction) then relaxed it for up to 12 steps, towards 0.12 eV/Å. Atoms tagged 0 stayed where the potentials put them, and those tagged 2 moved as one body. The undoped stacks' and crystalline oxides' values were calculated beforehand in the DFT code, with the same PAW files. A threshold shift is the vacuum step of a blank, which is the same stack with a layer of HfO₂, less this stack's. The blank's layer has as many cations as this one. What HSE06 adds to the blank is taken from a blank with eight. No cell was tested for whether bonds still join the silica to the hafnia.", "check_against_measurements": "At this dose the method failed its check. With La, Al and Y, mean shifts from the blank were 0.37 V off, where predicting no shift gives 0.29, though the three came out in the measured order. From the stack with no layer, which wasn't the check's zero, they were 0.20 V off. The measured values were interpolated or scaled from other doses, and the other elements and quantities are unchecked at this one. Measured with Ta alone, in other stacks: about +0.1 V from a cap of unknown dose (Sato et al., VLSI Symposium 2008).", "limits": "There is no silicon channel, gate metal or fixed charge, and the layer was put at the interface by hand. The potentials have no explicit long-range electrostatics. PET-MAD's energies favour large dipoles more than r²SCAN's do, so it probably exaggerates differences between layers. The slab's free faces can set its gap. The melt's height is fixed by an assumed volume for each oxide, which the added thickness mostly repeats.", "note": "This is one small glass. Its step scatters from glass to glass by 0.6 to 1.2 V, depending on the layer, so only the mean of many is a prediction. A state's shares are as the DFT code divides it among the atoms, and another division would give other shares.", "zero_of_the_shifts": "The blank only adds HfO₂ to HfO₂, which should shift nothing, yet its vacuum step lies 0.41 ± 0.05 V from that of the stack with no layer, for an unknown cause. So the zero of these shifts is unsure by about that much, and those from the blank were mostly more negative than the measured ones. This layer's mean shift is negative from the blank and positive from the stack with no layer, so the calculation doesn't show which way it moves a threshold.", "threshold_shift_of_all_cells_V": {"mean": -0.365, "standard_error": 0.061, "cells": 128, "mean_from_the_stack_with_no_layer": 0.045}, "r2SCAN": {"vacuum_step_hafnia_less_silica_eV": -0.709, "slab_gap_eV": 3.165, "highest_filled_state_shares": {"O": 0.95, "Si": 0.0, "Hf": 0.05, "Ta": 0.0}, "lowest_empty_state_shares": {"O": 0.34, "Si": 0.01, "Hf": 0.03, "Ta": 0.62}, "threshold_shift_V": -1.169, "largest_force_left_eV_per_angstrom": 0.676, "dopants": {"Ta": {"effective_coordination_number": 5.18, "oxygen_bond_angstrom": 1.957, "share_of_its_oxygens_on_Si": 0.23, "share_of_its_oxygens_on_Hf": 0.51}}, "Si_O_Si_bridges": 42, "oxygens_on_one_Si": 12, "O_O_bonds": 0}, "structure_from_the_learned_potentials": {"cell_angstrom": [10.5, 10.5, 31.0], "elements": "O O O O O O Si O O O O Si O Si O O O O O O Si Si O O O Si O O Si Si O O Si O O O Si Si O O O Si O Si O Si O O O O O Si Si Si O O Si Si O Si O Si O Si O O O Si O O O Si O O O Hf O O O Hf Hf Hf O O O Hf Hf O O O O O O O O O O O Hf O O Hf O Hf O Hf O O Hf Hf O O Hf O O Hf Hf Hf O O O O O Hf Hf Hf O O O O O O Hf O O O Hf Hf O O Hf Hf O O O O O O O O Ta Ta O O O O O O O O O O Ta O Ta O O Ta O Ta Ta Ta Ta O O O O O Ta O Ta O O O O Ta", "tags": "100011010110110101000100011010111101001101001011100110001101101100100010121122221211212212122221111112212112212121122112222121111212211211122212111111111111111111111111111111111111111111", "positions_angstrom": [[2.034, 10.466, 16.446], [0.661, 9.747, 8.043], [6.392, 0.08, 5.778], [7.056, 6.276, 7.668], [10.085, 2.27, 11.668], [6.802, 4.397, 9.772], [3.548, 4.322, 8.29], [2.217, 1.757, 12.101], [1.014, 5.761, 5.42], [1.265, 9.461, 10.592], [9.945, 8.741, 12.536], [2.032, 4.522, 5.719], [5.461, 4.074, 11.949], [6.291, 9.306, 9.788], [0.21, 8.219, 5.925], [8.742, 2.094, 9.33], [8.786, 9.761, 6.768], [3.338, 5.323, 9.549], [6.623, 9.384, 8.192], [3.448, 2.837, 8.937], [7.683, 5.137, 8.599], [5.604, 7.972, 11.61], [4.848, 4.446, 7.32], [6.923, 8.059, 5.842], [3.56, 4.6, 5.067], [10.135, 6.65, 9.367], [4.862, 1.307, 12.219], [0.083, 6.417, 7.831], [1.512, 10.385, 9.276], [8.781, 2.547, 7.792], [7.044, 8.19, 10.797], [2.713, 5.598, 12.088], [3.55, 1.745, 13.03], [1.233, 9.277, 14.28], [0.452, 0.403, 5.664], [1.418, 3.85, 10.785], [10.4, 6.648, 6.221], [6.131, 1.59, 6.345], [0.937, 6.324, 10.268], [9.294, 10.46, 10.714], [1.228, 3.154, 5.27], [2.096, 5.29, 10.61], [7.602, 1.926, 6.904], [0.953, 1.858, 6.231], [9.698, 8.111, 9.852], [5.069, 4.354, 5.714], [8.833, 5.748, 9.589], [4.814, 8.691, 10.335], [7.284, 2.427, 11.614], [2.431, 1.623, 6.84], [10.278, 2.245, 7.285], [1.04, 2.873, 12.017], [9.821, 1.422, 10.321], [3.51, 1.493, 8.033], [5.62, 2.829, 5.393], [5.017, 1.381, 7.499], [10.189, 9.133, 11.005], [6.433, 1.067, 11.895], [8.871, 6.285, 5.735], [6.958, 3.995, 11.362], [0.778, 1.302, 9.597], [7.275, 6.494, 6.076], [10.146, 6.557, 14.14], [1.848, 0.153, 14.882], [2.263, 4.556, 7.331], [8.531, 4.134, 7.66], [6.479, 0.259, 10.482], [10.399, 9.663, 6.597], [6.222, 5.468, 5.321], [3.064, 0.186, 8.842], [3.234, 0.663, 14.209], [7.186, 9.444, 6.657], [5.872, 9.43, 19.438], [3.985, 10.251, 25.921], [7.187, 9.112, 21.896], [0.554, 0.311, 20.419], [9.221, 2.604, 23.919], [7.481, 7.811, 25.875], [7.487, 10.254, 25.923], [5.732, 3.852, 25.503], [9.463, 2.993, 21.862], [7.484, 1.194, 24.398], [10.487, 8.254, 16.398], [7.505, 1.504, 22.096], [3.983, 2.558, 25.87], [9.3, 3.205, 18.563], [3.987, 6.438, 24.397], [9.234, 0.074, 24.109], [2.165, 9.708, 19.625], [3.982, 5.001, 25.929], [9.19, 9.907, 20.589], [2.227, 2.598, 23.918], [0.488, 4.998, 25.933], [9.229, 7.852, 23.918], [5.736, 0.075, 24.106], [5.807, 6.51, 20.362], [3.967, 9.153, 21.536], [5.178, 5.774, 17.083], [1.549, 9.098, 17.778], [10.492, 10.394, 18.322], [5.644, 1.433, 20.274], [5.737, 9.103, 25.495], [5.73, 2.602, 23.915], [3.846, 0.314, 20.418], [7.482, 5.003, 25.933], [2.224, 3.068, 21.798], [8.841, 4.229, 20.265], [0.478, 2.556, 25.874], [9.231, 3.853, 25.508], [7.358, 0.105, 20.635], [5.736, 5.322, 24.113], [0.696, 9.257, 21.782], [7.484, 6.441, 24.403], [1.952, 4.1, 19.97], [0.417, 6.844, 22.281], [2.238, 9.1, 25.496], [0.488, 6.435, 24.401], [5.997, 2.206, 18.322], [6.636, 0.605, 17.088], [2.243, 7.847, 23.911], [7.477, 2.56, 25.876], [3.991, 7.809, 25.869], [9.236, 5.326, 24.121], [5.542, 7.848, 21.798], [3.984, 1.189, 24.396], [2.206, 7.863, 21.825], [3.936, 6.751, 22.385], [4.127, 3.888, 21.838], [0.386, 1.439, 22.266], [0.493, 7.806, 25.868], [2.638, 5.686, 17.611], [2.236, 5.32, 24.111], [9.235, 9.105, 25.501], [10.171, 2.171, 20.011], [0.528, 4.047, 22.196], [0.486, 10.247, 25.926], [9.35, 8.145, 21.809], [8.78, 0.194, 17.231], [7.196, 4.112, 22.132], [2.232, 0.072, 24.107], [0.483, 1.188, 24.4], [2.234, 3.852, 25.503], [2.359, 6.794, 20.191], [5.737, 7.851, 23.911], [10.292, 4.98, 18.184], [4.159, 1.384, 22.231], [8.278, 8.817, 17.944], [4.36, 0.75, 18.274], [5.881, 9.042, 15.84], [7.099, 0.37, 13.225], [8.438, 5.618, 14.05], [7.372, 5.519, 20.643], [8.433, 6.414, 16.331], [0.676, 1.29, 14.65], [8.86, 7.036, 20.137], [7.419, 3.531, 17.424], [7.958, 4.935, 12.328], [1.896, 3.696, 16.04], [3.92, 5.537, 14.799], [9.263, 4.125, 14.888], [2.29, 1.544, 20.46], [7.996, 1.415, 18.89], [5.699, 2.924, 21.726], [5.578, 8.817, 13.008], [6.889, 9.269, 14.298], [7.597, 5.921, 18.537], [6.177, 3.753, 19.908], [5.218, 9.661, 17.659], [8.681, 9.835, 15.238], [9.144, 7.179, 18.07], [4.243, 5.06, 12.98], [1.488, 5.604, 19.075], [3.635, 4.629, 16.432], [5.202, 6.538, 12.184], [0.868, 3.61, 13.452], [6.76, 5.171, 14.875], [9.802, 2.175, 16.781], [3.723, 3.255, 13.613], [0.345, 3.046, 15.224], [0.467, 7.435, 18.663], [6.916, 5.261, 16.826], [7.578, 6.635, 22.254], [4.668, 3.214, 17.047], [3.648, 8.696, 17.607], [7.911, 7.676, 14.007], [10.038, 8.421, 14.487]]}, "structure_after_r2SCAN": {"cell_angstrom": [10.5, 10.5, 31.0], "elements": "O O O O O O Si O O O O Si O Si O O O O O O Si Si O O O Si O O Si Si O O Si O O O Si Si O O O Si O Si O Si O O O O O Si Si Si O O Si Si O Si O Si O Si O O O Si O O O Si O O O Hf O O O Hf Hf Hf O O O Hf Hf O O O O O O O O O O O Hf O O Hf O Hf O Hf O O Hf Hf O O Hf O O Hf Hf Hf O O O O O Hf Hf Hf O O O O O O Hf O O O Hf Hf O O Hf Hf O O O O O O O O Ta Ta O O O O O O O O O O Ta O Ta O O Ta O Ta Ta Ta Ta O O O O O Ta O Ta O O O O Ta", "tags": "100011010110110101000100011010111101001101001011100110001101101100100010121122221211212212122221111112212112212121122112222121111212211211122212111111111111111111111111111111111111111111", "positions_angstrom": [[1.557, 10.543, 16.304], [0.661, 9.747, 8.043], [6.392, 0.08, 5.778], [7.056, 6.276, 7.668], [10.077, 2.301, 11.629], [6.702, 4.403, 9.672], [3.548, 4.322, 8.29], [2.247, 2.05, 12.11], [1.014, 5.761, 5.42], [1.22, 9.459, 10.557], [9.839, 8.64, 12.339], [2.032, 4.522, 5.719], [5.172, 3.991, 11.74], [6.197, 9.374, 9.742], [0.21, 8.219, 5.925], [8.731, 2.116, 9.329], [8.786, 9.761, 6.768], [3.335, 5.373, 9.495], [6.623, 9.384, 8.192], [3.448, 2.837, 8.937], [7.683, 5.137, 8.599], [5.52, 7.999, 11.493], [4.848, 4.446, 7.32], [6.923, 8.059, 5.842], [3.56, 4.6, 5.067], [10.137, 6.642, 9.36], [4.765, 1.381, 12.358], [0.083, 6.417, 7.831], [1.51, 10.396, 9.262], [8.781, 2.547, 7.792], [6.994, 8.366, 10.807], [2.85, 5.585, 12.028], [3.477, 1.909, 13.153], [1.002, 9.261, 14.167], [0.452, 0.403, 5.664], [1.308, 3.999, 10.698], [10.4, 6.648, 6.221], [6.131, 1.59, 6.345], [0.965, 6.458, 10.276], [9.262, 10.482, 10.644], [1.228, 3.154, 5.27], [2.125, 5.386, 10.595], [7.602, 1.926, 6.904], [0.953, 1.858, 6.231], [9.625, 8.127, 9.691], [5.069, 4.354, 5.714], [8.843, 5.716, 9.607], [4.755, 8.622, 10.165], [7.137, 2.449, 11.551], [2.431, 1.623, 6.84], [10.278, 2.245, 7.285], [0.978, 3.046, 11.955], [9.826, 1.443, 10.297], [3.51, 1.493, 8.033], [5.62, 2.829, 5.393], [5.017, 1.381, 7.499], [10.126, 9.124, 10.851], [6.271, 1.111, 11.843], [8.871, 6.285, 5.735], [6.723, 3.981, 11.252], [0.79, 1.318, 9.59], [7.275, 6.494, 6.076], [9.8, 6.474, 13.899], [1.555, 0.188, 14.726], [2.263, 4.556, 7.331], [8.531, 4.134, 7.66], [6.212, 0.351, 10.401], [10.399, 9.663, 6.597], [6.222, 5.468, 5.321], [3.064, 0.186, 8.842], [3.001, 0.747, 14.21], [7.186, 9.444, 6.657], [5.473, 9.427, 19.034], [3.493, 10.311, 25.442], [6.712, 9.15, 21.504], [0.076, 0.309, 20.01], [8.729, 2.664, 23.441], [6.989, 7.871, 25.397], [6.995, 10.313, 25.445], [5.24, 3.912, 25.025], [8.952, 3.028, 21.394], [6.992, 1.253, 23.92], [10.152, 7.978, 16.133], [7.061, 1.562, 21.666], [3.49, 2.618, 25.392], [8.876, 3.256, 18.128], [3.495, 6.498, 23.919], [8.742, 0.134, 23.631], [1.712, 9.633, 19.316], [3.489, 5.061, 25.45], [8.702, 9.888, 20.146], [1.735, 2.658, 23.44], [-0.005, 5.058, 25.455], [8.737, 7.912, 23.439], [5.244, 0.135, 23.628], [5.28, 6.523, 19.891], [3.542, 9.23, 21.107], [4.614, 5.924, 16.773], [1.151, 8.995, 17.471], [10.067, 10.298, 17.974], [5.195, 1.445, 19.863], [5.244, 9.163, 25.017], [5.238, 2.661, 23.437], [3.382, 0.362, 19.969], [6.99, 5.062, 25.454], [1.694, 3.085, 21.323], [8.302, 4.217, 19.798], [-0.015, 2.616, 25.395], [8.739, 3.912, 25.029], [6.891, 0.131, 20.26], [5.244, 5.382, 23.635], [0.189, 9.313, 21.408], [6.992, 6.501, 23.925], [1.455, 4.116, 19.486], [-0.038, 6.879, 21.749], [1.746, 9.16, 25.018], [-0.004, 6.495, 23.922], [5.615, 2.181, 17.896], [6.226, 0.579, 16.615], [1.751, 7.907, 23.433], [6.984, 2.619, 25.398], [3.499, 7.868, 25.39], [8.743, 5.386, 23.643], [5.075, 7.88, 21.33], [3.492, 1.249, 23.917], [1.75, 7.954, 21.322], [3.442, 6.822, 21.904], [3.598, 3.931, 21.361], [-0.078, 1.503, 21.802], [0.0, 7.866, 25.389], [2.057, 5.778, 17.135], [1.743, 5.38, 23.632], [8.743, 9.164, 25.023], [9.688, 2.173, 19.568], [0.018, 4.092, 21.692], [-0.007, 10.307, 25.448], [8.877, 8.142, 21.339], [8.387, 0.169, 16.941], [6.661, 4.161, 21.684], [1.74, 0.132, 23.629], [-0.009, 1.248, 23.922], [1.741, 3.911, 25.025], [2.044, 6.858, 19.684], [5.244, 7.91, 23.433], [9.783, 5.081, 17.739], [3.656, 1.442, 21.758], [7.883, 8.717, 17.476], [3.979, 0.775, 17.832], [5.64, 8.811, 15.624], [7.0, 0.337, 13.077], [8.119, 5.597, 13.943], [6.822, 5.526, 20.178], [7.839, 6.188, 15.881], [0.412, 1.298, 14.294], [8.295, 6.986, 19.678], [7.076, 3.462, 17.044], [7.663, 4.94, 12.204], [1.508, 3.542, 15.945], [3.29, 5.77, 14.572], [8.869, 4.017, 14.621], [1.806, 1.55, 19.974], [7.539, 1.377, 18.504], [5.167, 2.97, 21.273], [5.275, 8.883, 12.844], [6.636, 9.244, 14.106], [7.043, 5.876, 18.066], [5.658, 3.773, 19.454], [4.84, 9.629, 17.267], [8.506, 9.781, 14.984], [8.68, 7.052, 17.668], [4.4, 5.155, 13.037], [1.031, 5.689, 18.685], [3.158, 4.689, 16.046], [5.32, 6.528, 12.049], [0.697, 3.787, 13.367], [6.063, 5.181, 14.426], [9.422, 2.074, 16.447], [3.748, 3.367, 13.87], [0.006, 2.986, 14.988], [-0.077, 7.453, 18.483], [6.229, 5.12, 16.464], [7.063, 6.666, 21.783], [4.59, 3.495, 16.603], [3.232, 8.722, 17.227], [7.667, 7.713, 13.722], [9.792, 8.378, 14.244]]}, "run_times": ["melt and quench of 2 cells with the learned potential PET-MAD, 64 runs (186 atoms): 2,757 to 5,511 s each on 4 vCPUs (AMD EPYC, Intel Xeon).", "r²SCAN relaxation, 128 runs (186 atoms): 140 to 1,916 s each on 16 vCPUs (AMD EPYC, Intel Xeon).", "HSE06 single point, 4 runs (186 atoms): 699 to 1,373 s each on 16 vCPUs (AMD EPYC, Intel Xeon)."]}